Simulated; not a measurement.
{"formula": "MoC", "space_group": "P6_3/mmc", "property": "relaxed structure and ground state", "method": {"name": "AM05", "program": "VASP 6.6.1", "in_general": "The crystal is relaxed with density functional theory in VASP, a plane-wave PAW code, using AM05, a GGA functional, with spin. DFT starts from a learned potential's guess (PET-MAD or PET-OMat) where that lies near the starting structure, and from the starting structure too where the guess goes far. A few collinear magnetic orders are tried wherever a moment survives, and the relaxation keeps the starting symmetry unless such an order lowers it. All this is at 0 K, for perfectly ordered crystals, without zero-point energy, spin–orbit coupling, a Hubbard U or long-range dispersion forces. VASP gives the energies, forces and stresses, and our own optimiser moves the atoms and the cell, with the stress corrected for the finite cutoff."}, "values": {"volume_Å3_per_atom": 10.19, "density_g_per_cm3": 8.79, "band_gap_eV": 0.0, "magnetic_order": "none"}, "structure": {"cell": {"a": 2.978, "c": 10.62}, "sites": [["Mo", "4f", "1/3", "2/3", 0.62], ["C", "2a", 0, 0, 0], ["C", "2c", "1/3", "2/3", 0.25]], "relaxed_in": "AM05", "starting_structure": "a calculated one from the Materials Project", "before_relaxation": {"space_group": "P6_3/mmc", "cell": {"a": 2.993, "c": 10.93}, "sites": [["Mo", "4f", "1/3", "2/3", 0.6212], ["C", "2a", 0, 0, 0], ["C", "2c", "1/3", "2/3", 0.25]]}}, "notes_on_the_results": {"notes": ["Relaxed MoC: space group P6_3/mmc, 8 atoms in the primitive cell, 10.19 Å³ per atom, 8.79 g/cm³", "Neighbours: Mo has 6 C (3 at 2.14 and 3 at 2.21 Å) and 10 Mo (1 at 2.76, 6 at 2.98 and 3 at 3.07 Å) [MoC₆ octahedron, angles 85 to 93°]. C1 has 6 Mo at 2.14 Å. C2 has 6 Mo at 2.21 Å.", "DFT ends in this structure both from the starting structure and from a learned potential's guess.", "Elemental C couldn't be calculated in AM05, so there is no formation energy.", "Magnetism: no moments. No lower state came from starting with parallel spins.", "Band gap (AM05): none, so it is a metal. The density of states at the Fermi level, averaged over about 0.1 eV, is 0.65 per eV per atom."]}, "run_times": {"this_calculation": ["The learned potential PET-MAD, first guess at the structure, which DFT may not use (8 atoms): 12 s on 4 vCPUs (AMD EPYC).", "VASP, AM05 single point, 5 runs (8 atoms): from 18 s (363 k-points, light settings) to 48 s (676 k-points) on 16 vCPUs, summing to 2.8 min.", "The learned potential PET-OMat, finite-difference Hessian to precondition DFT's relaxation, 3 runs (8 atoms): 9 to 11 s each on 4 vCPUs (AMD EPYC), summing to 30 s.", "VASP, AM05 relaxation, 3 runs (8 atoms): from 61 s (98 k-points, 4 steps) to 2.3 min (676 k-points, 4 steps) on 16 vCPUs (AMD EPYC), summing to 5.2 min.", "VASP, AM05 single point with band energies (8 atoms, 676 k-points, bands at 124 k-points): 69 s on 16 vCPUs (Intel Xeon).", "Together these used 2.5 vCPU-hours."]}}